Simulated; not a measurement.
{"formula": "Ce7IrBr12", "space_group": "R-3", "property": "Bader charges", "method": {"name": "r²SCAN+U (U = 1 eV on Ce), with Bader's analysis of the density", "program": "our DFT code", "known_error": "In our tests on over 100 crystals, our DFT code's and VASP's mean charges of an element differed by 0.01 e in the median, and by about 0.3 e at most, in perchlorates, where our DFT code's match a calculation with all the electrons."}, "notes": ["Sites are numbered by element in the order of the structure's list, and are given only where an element's atoms differ by 0.05 e or more.", "A Bader charge is not an oxidation state: in a salt it's usually smaller, and in an alloy it also counts how the atoms share the space.", "Our own script averages the atoms' charges, and gives any maximum of the density on a bond between two like atoms of a non-metal or metalloid to those atoms.", "The values leave out spin–orbit coupling.", "The remaining notes are on the crystal's structure and ground state.", "r²SCAN+U can choose the wrong magnetic order, or give one to a crystal that really has none."], "caution": "Some of these results are doubtful; see the notes after them.", "structure": {"cell": {"a": 15.318, "c": 11.007}, "sites": [["Ce", "3a", 0, 0, 0], ["Ce", "18f", 0.039, 0.1666, 0.3539], ["Ir", "3b", 0, 0, 0.5], ["Br", "18f", 0.0213, 0.5843, 0.1552], ["Br", "18f", 0.0422, 0.1715, 0.831]], "relaxed_in": "r²SCAN+U (U = 1 eV on Ce)", "starting_structure": "a calculated one from the Alexandria database"}, "values": {"mean_charges_e": null}, "ground_state": {"method": "r²SCAN+U", "program": "our DFT code", "energy_above_hull_meV_per_atom": 6, "magnetic_order": "ferrimagnetic", "kind_of_order_is_decided_in_this_method": false}, "notes_on_the_results": {"notes": ["A run for this analysis departs from the ground state's: a moment differs by 2.76 μB. So one of the two isn't converged, or they are in different states. For that reason its figures, which follow, don't count as the crystal's values.", "Bader charges, in e, as each element's mean: Ce +1.67, Ir −2.77 and Br −0.74.", "Where an element's atoms differ, their charges by site are: Ce1 +1.84 and Ce2 +1.64.", "The atoms' regions have mean volumes, in Å³, of: Ce 23.4, Ir 38.0 and Br 42.6. They leave out 4% of the cell, where the density is under 0.001 electrons per bohr³.", "The remaining notes are on the crystal's structure and ground state.", "The magnetic order is undecided, since the lowest states are too close to rank with confidence.", "In its magnetic order, a distortion strains the crystal by up to 0.6% and shifts atoms by up to 0.04 Å, which is averaged out in the structure that is given.", "The crystal comes out as a metal with its U, which suits insulators: a U favours moments, and an order of charges or orbitals that would open a gap can be missed."]}, "run_times": {"this_property": ["Our DFT code, r²SCAN+U single point with Bader charges, with its SCF unconverged (20 atoms, 162 k-points, spin-polarised): 30 min on 16 vCPUs (Intel Xeon).", "Our DFT code, r²SCAN+U single point with Bader charges (20 atoms, 162 k-points, spin-polarised): 72 min on 32 vCPUs (Intel Xeon).", "Together these used 46 vCPU-hours."]}}